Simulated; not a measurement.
{"material": "amorphous Sc₀.₇Zr₀.₃O₁.₆₅ on In₂AsP", "family": "amorphous insulators on silicon, germanium and other cubic channels", "design": {"channel": "In2AsP", "host": "Sc", "guest": "Zr", "share": 0.3, "nitrogen": 0}, "what": "one periodic stack of amorphous Sc₀.₇Zr₀.₃O₁.₆₅ and In₂AsP(001), with two interfaces", "formula": "In48Sc40Zr17As20O106P20", "method": "A stack is periodic, with two abrupt interfaces on In₂AsP(001), and has no native oxide, interlayer, hydrogen or fixed charge. Both of the channel's faces end in In. The insulator has just enough extra anions to take the electrons of the faces' cut bonds. The channel is an unstrained, ordered cell of eight atoms, and not a random alloy. The insulator was melted and quenched between the faces by the learned potential PET-MAD, with every mass set to 25 u, under restraints that keep the channel whole, its back bonds free of anions, the anions apart and the film unpolarised. Then r²SCAN relaxed it for up to about eight steps at one k-point, with the channel's inner planes held, and lined up the two sides by the potentials at their atoms. The insulator's edges are medians over 6 cells of the glass alone, which PET-MAD quenched and r²SCAN relaxed. They are from PBE0 with 1/ε∞ of exact exchange, in one snapshot of PET-MAD's zero-point and 300 K vibrations. The channel's edges are HSE06's at r²SCAN's lattice, with the valence edge raised as spin–orbit coupling raises r²SCAN's. The code is our DFT code, but for the channel's lattice and spin–orbit shift and the glass's ε∞, which are VASP's.", "check_against_measurements": {"summary": "This method failed its check, against internal photoemission from one group on 12 channels and photoemission from seven groups on silicon. Between channels, a change in the insulator's conduction edge over the channel's valence edge was 0.68 eV off (root mean square), where 0.5 was allowed and predicting no change gives 0.70. A change of insulator was 0.69 eV off for electrons, against 0.64, and 0.87 for holes, against 0.92. Without silica, both were about twice as far off as predicting no change. Against internal photoemission, the conduction edges of insulators other than silica lay 0.5 eV too low on silicon, on average, and 0.5 eV too high on germanium. Barriers for holes were 0.7 eV too high on average, and Al₂O₃'s and HfO₂'s on silicon 0.9 to 2.3 eV too high. Nine of the alloy channels weren't compared, SiGe among them. The channel's gap, which the barrier for electrons subtracts, is unchecked, as are the density, the permittivity and the bonds.", "properties": {}}, "caveats": ["The potential feels no long-range field, and it sets where the ions near the interface end up, and so the interface's dipole. Melting eight pairs again in r²SCAN moved their mean barriers by up to 0.7 eV, and the standard errors leave that out.", "A stack has a gap if r²SCAN gives it over 0.3 eV at its one k-point. The others are averaged in, and the mean is unsound if they are the majority.", "By our own rule, a cell is partly crystallised if its cations' strongest Bragg peak is over half a perfect crystal's. Glassy ones have 0.15 to 0.4 of it, and some lie between.", "The hybrid's gaps of these glasses can miss those of real films by about 2 eV either way. Silica's is 9.9 eV against a measured 8.9 (Afanas'ev and Stesmans, 2000)."], "this_stack": {"electron_barrier_ev": 2.794, "hole_barrier_ev": 2.29, "r2scan_gap_at_one_k_point_ev": 1.37}, "mean_of_all_stacks": {"electron_barrier_ev": 2.983, "hole_barrier_ev": 2.099, "percent_with_a_gap": 100.0}, "partly_crystallised": false, "strongest_bragg_peak_of_the_cations": 0.332, "mean_atom_of_the_channel_faces": {"bonds_to_insulator_anions": 2.375, "bonds_to_insulator_cations": 0.125, "bonds_along_the_face": 0.0, "share_with_under_four_bonds": 0.0}, "largest_force_left_ev_angstrom": 0.092, "quench_ps": 13.8, "structure_from_learned_potential": {"lattice_angstrom": [[12.012, 0.0, 0.0], [0.0, 12.012, 0.0], [0.0, 0.0, 32.513]], "sites_fractional": [["In", 0.0394, 0.994, 0.4613], ["In", 0.2534, 0.2504, 0.4722], ["In", 0.0023, 0.4848, 0.4735], ["In", 0.2757, 0.7028, 0.463], ["In", 0.558, 0.0107, 0.4589], ["In", 0.7583, 0.2655, 0.4555], ["In", 0.4938, 0.4548, 0.4716], ["In", 0.6928, 0.746, 0.4677], ["P", 0.1273, 0.3717, 0.4221], ["As", 0.3736, 0.1145, 0.4196], ["P", 0.1447, 0.856, 0.4169], ["As", 0.3992, 0.6015, 0.4118], ["P", 0.6242, 0.3792, 0.413], ["As", 0.8914, 0.1188, 0.4206], ["P", 0.6303, 0.8711, 0.4072], ["As", 0.8719, 0.6321, 0.4282], ["In", 0.0092, 0.2515, 0.3713], ["In", 0.2469, 0.9988, 0.3699], ["In", 0.0007, 0.7478, 0.3731], ["In", 0.2429, 0.4969, 0.3702], ["In", 0.499, 0.2454, 0.3711], ["In", 0.7566, 0.0062, 0.3684], ["In", 0.501, 0.7476, 0.366], ["In", 0.7522, 0.5102, 0.3722], ["P", 0.125, 0.125, 0.3233], ["As", 0.375, 0.375, 0.3233], ["P", 0.125, 0.625, 0.3233], ["As", 0.375, 0.875, 0.3233], ["P", 0.625, 0.125, 0.3233], ["As", 0.875, 0.375, 0.3233], ["P", 0.625, 0.625, 0.3233], ["As", 0.875, 0.875, 0.3233], ["In", 0.004, 0.0, 0.2771], ["In", 0.246, 0.25, 0.2771], ["In", 0.004, 0.5, 0.2771], ["In", 0.246, 0.75, 0.2771], ["In", 0.504, 0.0, 0.2771], ["In", 0.746, 0.25, 0.2771], ["In", 0.504, 0.5, 0.2771], ["In", 0.746, 0.75, 0.2771], ["P", 0.125, 0.375, 0.2309], ["As", 0.375, 0.125, 0.2309], ["P", 0.125, 0.875, 0.2309], ["As", 0.375, 0.625, 0.2309], ["P", 0.625, 0.375, 0.2309], ["As", 0.875, 0.125, 0.2309], ["P", 0.625, 0.875, 0.2309], ["As", 0.875, 0.625, 0.2309], ["In", 0.004, 0.25, 0.1847], ["In", 0.246, 0.0, 0.1847], ["In", 0.004, 0.75, 0.1847], ["In", 0.246, 0.5, 0.1847], ["In", 0.504, 0.25, 0.1847], ["In", 0.746, 0.0, 0.1847], ["In", 0.504, 0.75, 0.1847], ["In", 0.746, 0.5, 0.1847], ["P", 0.125, 0.125, 0.1385], ["As", 0.375, 0.375, 0.1385], ["P", 0.125, 0.625, 0.1385], ["As", 0.375, 0.875, 0.1385], ["P", 0.625, 0.125, 0.1385], ["As", 0.875, 0.375, 0.1385], ["P", 0.625, 0.625, 0.1385], ["As", 0.875, 0.875, 0.1385], ["In", 0.0116, 0.9993, 0.0911], ["In", 0.2417, 0.2546, 0.0888], ["In", 0.0076, 0.4977, 0.0913], ["In", 0.2459, 0.7537, 0.091], ["In", 0.5037, 0.9971, 0.0924], ["In", 0.7443, 0.2507, 0.0924], ["In", 0.5029, 0.4966, 0.0919], ["In", 0.7448, 0.7492, 0.0941], ["P", 0.1266, 0.3863, 0.0382], ["As", 0.3668, 0.1105, 0.0437], ["P", 0.1219, 0.8708, 0.0404], ["As", 0.3853, 0.6328, 0.0449], ["P", 0.608, 0.3568, 0.045], ["As", 0.8932, 0.1431, 0.0486], ["P", 0.6283, 0.8711, 0.0461], ["As", 0.8648, 0.6175, 0.0485], ["In", 0.9729, 0.2867, 0.993], ["In", 0.2504, 0.9818, 0.9914], ["In", 0.9748, 0.749, 0.9997], ["In", 0.2268, 0.5541, 0.9984], ["In", 0.5244, 0.1904, 0.998], ["In", 0.7681, 0.0009, 0.0118], ["In", 0.5462, 0.7219, 0.9984], ["In", 0.7369, 0.4845, 0.0066], ["O", 0.6204, 0.8793, 0.5006], ["Sc", 0.0941, 0.7435, 0.5299], ["O", 0.2866, 0.7036, 0.797], ["O", 0.9301, 0.7005, 0.707], ["Sc", 0.1118, 0.6678, 0.9197], ["O", 0.0529, 0.6075, 0.6324], ["Sc", 0.9697, 0.5352, 0.5828], ["O", 0.0138, 0.3563, 0.7968], ["O", 0.8031, 0.525, 0.5742], ["Zr", 0.8765, 0.919, 0.922], ["O", 0.9626, 0.0994, 0.7023], ["O", 0.6565, 0.0492, 0.8576], ["Zr", 0.1485, 0.4212, 0.7556], ["Zr", 0.5327, 0.2155, 0.5284], ["O", 0.6744, 0.1247, 0.9838], ["O", 0.1812, 0.0602, 0.7025], ["O", 0.8102, 0.3085, 0.7034], ["O", 0.1909, 0.4396, 0.5991], ["Sc", 0.5912, 0.4002, 0.7909], ["Sc", 0.3265, 0.1025, 0.6113], ["O", 0.0408, 0.222, 0.9408], ["Sc", 0.6154, 0.1911, 0.621], ["Sc", 0.1425, 0.6777, 0.8261], ["Sc", 0.7302, 0.4803, 0.5224], ["Sc", 0.5589, 0.9924, 0.6783], ["Sc", 0.0586, 0.0566, 0.6546], ["Sc", 0.1872, 0.2288, 0.9106], ["Sc", 0.0593, 0.9668, 0.7357], ["O", 0.7562, 0.2342, 0.8878], ["O", 0.0455, 0.4597, 0.537], ["O", 0.4146, 0.3992, 0.8144], ["Zr", 0.077, 0.4179, 0.8569], ["Sc", 0.6836, 0.1024, 0.9203], ["Zr", 0.3632, 0.7489, 0.907], ["O", 0.0207, 0.9123, 0.5183], ["O", 0.7334, 0.7491, 0.7412], ["Sc", 0.7975, 0.1379, 0.6978], ["Sc", 0.6534, 0.9562, 0.5549], ["O", 0.967, 0.7618, 0.9235], ["O", 0.2362, 0.7332, 0.6648], ["Sc", 0.7062, 0.6022, 0.7006], ["O", 0.0194, 0.9, 0.6779], ["O", 0.972, 0.0159, 0.6013], ["O", 0.7183, 0.8044, 0.5753], ["O", 0.4138, 0.5076, 0.5748], ["O", 0.8306, 0.862, 0.8629], ["O", 0.5531, 0.9914, 0.7387], ["O", 0.4167, 0.3031, 0.4911], ["Sc", 0.8375, 0.8277, 0.6818], ["O", 0.372, 0.4786, 0.6544], ["Sc", 0.88, 0.6876, 0.8711], ["O", 0.8491, 0.0823, 0.9341], ["Sc", 0.3144, 0.9881, 0.5036], ["O", 0.7464, 0.336, 0.8019], ["Sc", 0.2718, 0.1863, 0.7269], ["O", 0.9055, 0.9014, 0.7636], ["O", 0.0853, 0.6582, 0.765], ["O", 0.2699, 0.3478, 0.7159], ["O", 0.9989, 0.1817, 0.5491], ["O", 0.6995, 0.9254, 0.9236], ["O", 0.0756, 0.6185, 0.9783], ["O", 0.442, 0.7794, 0.5771], ["O", 0.0808, 0.0274, 0.7926], ["O", 0.737, 0.5185, 0.7529], ["O", 0.09, 0.2232, 0.8608], ["O", 0.5156, 0.7331, 0.9366], ["Sc", 0.3878, 0.5703, 0.8129], ["O", 0.164, 0.1647, 0.6075], ["O", 0.6704, 0.1504, 0.5634], ["Zr", 0.3851, 0.2383, 0.8151], ["Sc", 0.8533, 0.1283, 0.5761], ["O", 0.1503, 0.6101, 0.4933], ["Sc", 0.2259, 0.5623, 0.6418], ["O", 0.2128, 0.3314, 0.5289], ["O", 0.7436, 0.9636, 0.6932], ["O", 0.0143, 0.7893, 0.8246], ["O", 0.1894, 0.3909, 0.8995], ["O", 0.8756, 0.8857, 0.9844], ["Sc", 0.9027, 0.8623, 0.5694], ["O", 0.1038, 0.8391, 0.5824], ["O", 0.9611, 0.3705, 0.6102], ["O", 0.2099, 0.747, 0.8783], ["O", 0.4658, 0.0536, 0.5147], ["O", 0.1748, 0.0836, 0.4944], ["Sc", 0.729, 0.1786, 0.8242], ["O", 0.823, 0.5318, 0.6605], ["Zr", 0.23, 0.6845, 0.7364], ["Sc", 0.0735, 0.7809, 0.6395], ["O", 0.4585, 0.1956, 0.5886], ["Sc", 0.7659, 0.6705, 0.6066], ["O", 0.7919, 0.5709, 0.9021], ["O", 0.9956, 0.4351, 0.7274], ["O", 0.5064, 0.1262, 0.9341], ["O", 0.3956, 0.1482, 0.7624], ["O", 0.2102, 0.8571, 0.7327], ["O", 0.4412, 0.6271, 0.8719], ["O", 0.4602, 0.9031, 0.8779], ["Sc", 0.9862, 0.5579, 0.687], ["O", 0.228, 0.9427, 0.632], ["O", 0.2601, 0.104, 0.9444], ["O", 0.222, 0.6563, 0.5727], ["O", 0.812, 0.9895, 0.5474], ["O", 0.6372, 0.3581, 0.624], ["O", 0.3885, 0.0682, 0.669], ["O", 0.2782, 0.0006, 0.5621], ["O", 0.6657, 0.7091, 0.8629], ["O", 0.7275, 0.1134, 0.7613], ["Zr", 0.302, 0.9155, 0.6841], ["Sc", 0.703, 0.9384, 0.7556], ["Sc", 0.4182, 0.4461, 0.7129], ["O", 0.6186, 0.4388, 0.8971], ["O", 0.3337, 0.8989, 0.9438], ["Zr", 0.6044, 0.6016, 0.9056], ["O", 0.8979, 0.7812, 0.6252], ["O", 0.3485, 0.5591, 0.7472], ["O", 0.841, 0.6486, 0.8117], ["Sc", 0.2805, 0.8268, 0.5811], ["O", 0.5548, 0.2243, 0.8099], ["O", 0.9293, 0.3677, 0.8808], ["Zr", 0.9602, 0.9498, 0.8287], ["O", 0.3318, 0.1598, 0.867], ["O", 0.8969, 0.1248, 0.8283], ["Zr", 0.2503, 0.506, 0.5434], ["O", 0.5915, 0.6217, 0.5996], ["O", 0.9981, 0.9984, 0.886], ["O", 0.6138, 0.1528, 0.6825], ["O", 0.2762, 0.6455, 0.945], ["O", 0.6404, 0.5903, 0.9711], ["Sc", 0.931, 0.7326, 0.7692], ["O", 0.204, 0.2513, 0.7805], ["O", 0.5308, 0.34, 0.7388], ["O", 0.6228, 0.6095, 0.5027], ["O", 0.8322, 0.3794, 0.9671], ["O", 0.6056, 0.3753, 0.5221], ["Zr", 0.5211, 0.4835, 0.6252], ["O", 0.9494, 0.6931, 0.5502], ["Sc", 0.5591, 0.7975, 0.623], ["O", 0.563, 0.5329, 0.6832], ["Sc", 0.8093, 0.3629, 0.6443], ["Sc", 0.8466, 0.392, 0.7566], ["O", 0.6975, 0.7384, 0.6587], ["O", 0.5886, 0.9653, 0.6148], ["O", 0.8398, 0.3976, 0.4877], ["Sc", 0.099, 0.0355, 0.5578], ["O", 0.3783, 0.5724, 0.5036], ["O", 0.6455, 0.8496, 0.8047], ["Zr", 0.783, 0.4011, 0.9067], ["Zr", 0.0937, 0.3073, 0.5754], ["Sc", 0.0523, 0.1918, 0.8044], ["O", 0.0391, 0.5866, 0.8709], ["O", 0.2691, 0.8245, 0.5121], ["Zr", 0.6302, 0.8864, 0.867], ["Sc", 0.4895, 0.6389, 0.5471], ["O", 0.6353, 0.1582, 0.4795], ["O", 0.1853, 0.4966, 0.8118], ["O", 0.4559, 0.8487, 0.6697], ["Zr", 0.6812, 0.681, 0.7968], ["O", 0.7971, 0.1876, 0.6319], ["Zr", 0.3886, 0.0398, 0.9081], ["Sc", 0.563, 0.165, 0.7463], ["O", 0.1631, 0.5462, 0.7014], ["O", 0.5538, 0.572, 0.7971], ["Sc", 0.935, 0.176, 0.8922]]}, "structure_after_r2scan": {"lattice_angstrom": [[12.012, 0.0, 0.0], [0.0, 12.012, 0.0], [0.0, 0.0, 32.513]], "sites_fractional": [["In", 0.0415, 0.0025, 0.4615], ["In", 0.2475, 0.2592, 0.4719], ["In", 0.9944, 0.4936, 0.4726], ["In", 0.2683, 0.713, 0.4608], ["In", 0.5554, 0.0188, 0.4592], ["In", 0.7553, 0.2714, 0.4555], ["In", 0.4878, 0.4639, 0.4723], ["In", 0.6864, 0.7552, 0.4686], ["P", 0.1217, 0.3772, 0.4216], ["As", 0.3717, 0.1194, 0.4205], ["P", 0.1388, 0.8611, 0.4157], ["As", 0.3954, 0.6051, 0.4122], ["P", 0.6196, 0.3831, 0.4132], ["As", 0.8888, 0.1231, 0.4211], ["P", 0.6263, 0.8755, 0.4071], ["As", 0.8662, 0.6378, 0.428], ["In", 0.0086, 0.2523, 0.3712], ["In", 0.2488, 0.0004, 0.3704], ["In", 0.9984, 0.7479, 0.3729], ["In", 0.2419, 0.4972, 0.3705], ["In", 0.499, 0.2458, 0.3715], ["In", 0.757, 0.0069, 0.369], ["In", 0.5008, 0.7475, 0.3663], ["In", 0.751, 0.5104, 0.3727], ["P", 0.125, 0.125, 0.3233], ["As", 0.375, 0.375, 0.3233], ["P", 0.125, 0.625, 0.3233], ["As", 0.375, 0.875, 0.3233], ["P", 0.625, 0.125, 0.3233], ["As", 0.875, 0.375, 0.3233], ["P", 0.625, 0.625, 0.3233], ["As", 0.875, 0.875, 0.3233], ["In", 0.004, 0.0, 0.2771], ["In", 0.246, 0.25, 0.2771], ["In", 0.004, 0.5, 0.2771], ["In", 0.246, 0.75, 0.2771], ["In", 0.504, 0.0, 0.2771], ["In", 0.746, 0.25, 0.2771], ["In", 0.504, 0.5, 0.2771], ["In", 0.746, 0.75, 0.2771], ["P", 0.125, 0.375, 0.2309], ["As", 0.375, 0.125, 0.2309], ["P", 0.125, 0.875, 0.2309], ["As", 0.375, 0.625, 0.2309], ["P", 0.625, 0.375, 0.2309], ["As", 0.875, 0.125, 0.2309], ["P", 0.625, 0.875, 0.2309], ["As", 0.875, 0.625, 0.2309], ["In", 0.004, 0.25, 0.1847], ["In", 0.246, 0.0, 0.1847], ["In", 0.004, 0.75, 0.1847], ["In", 0.246, 0.5, 0.1847], ["In", 0.504, 0.25, 0.1847], ["In", 0.746, 0.0, 0.1847], ["In", 0.504, 0.75, 0.1847], ["In", 0.746, 0.5, 0.1847], ["P", 0.125, 0.125, 0.1385], ["As", 0.375, 0.375, 0.1385], ["P", 0.125, 0.625, 0.1385], ["As", 0.375, 0.875, 0.1385], ["P", 0.625, 0.125, 0.1385], ["As", 0.875, 0.375, 0.1385], ["P", 0.625, 0.625, 0.1385], ["As", 0.875, 0.875, 0.1385], ["In", 0.0109, 0.9993, 0.0911], ["In", 0.2407, 0.2552, 0.0888], ["In", 0.007, 0.4988, 0.091], ["In", 0.2463, 0.7531, 0.0906], ["In", 0.5021, 0.9988, 0.0922], ["In", 0.7433, 0.2512, 0.0923], ["In", 0.5019, 0.4976, 0.0918], ["In", 0.7434, 0.7506, 0.094], ["P", 0.1249, 0.3863, 0.0379], ["As", 0.3644, 0.1113, 0.0436], ["P", 0.1198, 0.8705, 0.0405], ["As", 0.3845, 0.6322, 0.0444], ["P", 0.6058, 0.3567, 0.0451], ["As", 0.8931, 0.1447, 0.0491], ["P", 0.6276, 0.8739, 0.0461], ["As", 0.8639, 0.6195, 0.0487], ["In", 0.9684, 0.2872, 0.993], ["In", 0.248, 0.9833, 0.9916], ["In", 0.9703, 0.7515, 0.9991], ["In", 0.2243, 0.554, 0.998], ["In", 0.5214, 0.1915, 0.9977], ["In", 0.7669, 0.0048, 0.0114], ["In", 0.5448, 0.7239, 0.9988], ["In", 0.7346, 0.4869, 0.0076], ["O", 0.6206, 0.8924, 0.5004], ["Sc", 0.0978, 0.7542, 0.5299], ["O", 0.2823, 0.7084, 0.7982], ["O", 0.9456, 0.7205, 0.7036], ["Sc", 0.1074, 0.6705, 0.921], ["O", 0.0404, 0.6172, 0.6303], ["Sc", 0.9558, 0.5566, 0.5802], ["O", 0.0141, 0.3667, 0.7986], ["O", 0.79, 0.5469, 0.5729], ["Zr", 0.8741, 0.9234, 0.9215], ["O", 0.9558, 0.1149, 0.7026], ["O", 0.6568, 0.0517, 0.8568], ["Zr", 0.1518, 0.4306, 0.7588], ["Zr", 0.5268, 0.2249, 0.5288], ["O", 0.6721, 0.1273, 0.984], ["O", 0.1707, 0.0701, 0.7056], ["O", 0.8052, 0.3193, 0.705], ["O", 0.1806, 0.4537, 0.5971], ["Sc", 0.5855, 0.4077, 0.7911], ["Sc", 0.316, 0.1203, 0.612], ["O", 0.0375, 0.2215, 0.9415], ["Sc", 0.6086, 0.1999, 0.6215], ["Sc", 0.1374, 0.682, 0.8283], ["Sc", 0.7211, 0.4916, 0.5215], ["Sc", 0.5454, 0.0061, 0.6795], ["Sc", 0.056, 0.0708, 0.6531], ["Sc", 0.1845, 0.2327, 0.9121], ["Sc", 0.0361, 0.9869, 0.7339], ["O", 0.7514, 0.2388, 0.8882], ["O", 0.0283, 0.4721, 0.5359], ["O", 0.4141, 0.4039, 0.8176], ["Zr", 0.0743, 0.4227, 0.8596], ["Sc", 0.68, 0.1051, 0.92], ["Zr", 0.3604, 0.7518, 0.9082], ["O", 0.0238, 0.9312, 0.5197], ["O", 0.7403, 0.7523, 0.7396], ["Sc", 0.7896, 0.1493, 0.6977], ["Sc", 0.6395, 0.9697, 0.556], ["O", 0.9631, 0.7651, 0.9242], ["O", 0.2296, 0.7647, 0.6483], ["Sc", 0.6937, 0.6051, 0.7002], ["O", 0.0056, 0.9197, 0.6761], ["O", 0.9721, 0.0343, 0.6001], ["O", 0.6692, 0.8123, 0.5774], ["O", 0.3999, 0.5199, 0.5752], ["O", 0.8291, 0.8645, 0.8627], ["O", 0.5477, 0.0014, 0.7401], ["O", 0.4102, 0.31, 0.4912], ["Sc", 0.8202, 0.8324, 0.6822], ["O", 0.3588, 0.4932, 0.6547], ["Sc", 0.8745, 0.6902, 0.8712], ["O", 0.845, 0.0865, 0.9342], ["Sc", 0.3121, 0.9949, 0.5067], ["O", 0.7437, 0.3451, 0.8017], ["Sc", 0.2707, 0.193, 0.7259], ["O", 0.8952, 0.9116, 0.7648], ["O", 0.0801, 0.6498, 0.7676], ["O", 0.2586, 0.3541, 0.7146], ["O", 0.9877, 0.1982, 0.5475], ["O", 0.6972, 0.9281, 0.9232], ["O", 0.0729, 0.6204, 0.9794], ["O", 0.4227, 0.7885, 0.5793], ["O", 0.0725, 0.0374, 0.7919], ["O", 0.7301, 0.5283, 0.7541], ["O", 0.089, 0.2309, 0.8619], ["O", 0.514, 0.7359, 0.9373], ["Sc", 0.3803, 0.5705, 0.8159], ["O", 0.1565, 0.1865, 0.6052], ["O", 0.6656, 0.1627, 0.5637], ["Zr", 0.38, 0.2438, 0.816], ["Sc", 0.8448, 0.1384, 0.5766], ["O", 0.1449, 0.6176, 0.4923], ["Sc", 0.2192, 0.5813, 0.6358], ["O", 0.2005, 0.3482, 0.5264], ["O", 0.7362, 0.9728, 0.694], ["O", 0.0152, 0.7989, 0.8219], ["O", 0.1815, 0.3965, 0.9045], ["O", 0.8761, 0.8919, 0.9841], ["Sc", 0.9164, 0.8791, 0.5696], ["O", 0.09, 0.845, 0.5858], ["O", 0.9473, 0.3872, 0.6094], ["O", 0.206, 0.7504, 0.8799], ["O", 0.4664, 0.059, 0.5171], ["O", 0.1739, 0.0961, 0.4942], ["Sc", 0.7253, 0.1875, 0.8242], ["O", 0.8163, 0.5394, 0.6644], ["Zr", 0.2207, 0.6899, 0.74], ["Sc", 0.0516, 0.786, 0.6437], ["O", 0.4527, 0.209, 0.5888], ["Sc", 0.7441, 0.6888, 0.6049], ["O", 0.7875, 0.5746, 0.9027], ["O", 0.0007, 0.4464, 0.7284], ["O", 0.5038, 0.128, 0.9343], ["O", 0.3911, 0.1557, 0.7632], ["O", 0.1956, 0.8542, 0.7282], ["O", 0.438, 0.6298, 0.8733], ["O", 0.4595, 0.9055, 0.8784], ["Sc", 0.9852, 0.5661, 0.6864], ["O", 0.2121, 0.9791, 0.6332], ["O", 0.2585, 0.1056, 0.9449], ["O", 0.2096, 0.6658, 0.5705], ["O", 0.8027, 0.9921, 0.5531], ["O", 0.6303, 0.3683, 0.625], ["O", 0.3747, 0.09, 0.6726], ["O", 0.2704, 0.0146, 0.5637], ["O", 0.663, 0.7105, 0.8616], ["O", 0.7233, 0.1223, 0.7618], ["Zr", 0.2859, 0.9328, 0.684], ["Sc", 0.6986, 0.9499, 0.7562], ["Sc", 0.4053, 0.4522, 0.7127], ["O", 0.614, 0.4429, 0.8985], ["O", 0.3324, 0.9011, 0.9444], ["Zr", 0.6011, 0.605, 0.9059], ["O", 0.878, 0.7943, 0.6234], ["O", 0.3194, 0.5439, 0.7518], ["O", 0.8404, 0.6568, 0.8109], ["Sc", 0.2615, 0.8352, 0.5909], ["O", 0.5523, 0.2315, 0.8101], ["O", 0.9254, 0.3709, 0.8826], ["Zr", 0.9567, 0.9574, 0.828], ["O", 0.3292, 0.1635, 0.8678], ["O", 0.8948, 0.1348, 0.829], ["Zr", 0.2433, 0.5162, 0.5407], ["O", 0.5748, 0.6285, 0.6015], ["O", 0.9945, 0.0036, 0.8857], ["O", 0.6063, 0.1647, 0.6836], ["O", 0.2731, 0.6486, 0.9459], ["O", 0.6378, 0.5919, 0.9719], ["Sc", 0.9286, 0.7414, 0.7679], ["O", 0.2053, 0.2637, 0.7825], ["O", 0.5196, 0.3491, 0.7398], ["O", 0.6144, 0.6204, 0.5028], ["O", 0.8282, 0.3814, 0.9679], ["O", 0.5959, 0.3871, 0.523], ["Zr", 0.5075, 0.4899, 0.625], ["O", 0.945, 0.7111, 0.5468], ["Sc", 0.542, 0.8122, 0.6226], ["O", 0.5499, 0.537, 0.684], ["Sc", 0.8007, 0.3741, 0.6453], ["Sc", 0.8452, 0.4041, 0.757], ["O", 0.6816, 0.7456, 0.6598], ["O", 0.5736, 0.9862, 0.6165], ["O", 0.8305, 0.4062, 0.4873], ["Sc", 0.0962, 0.0634, 0.5564], ["O", 0.3731, 0.5832, 0.5035], ["O", 0.6439, 0.8517, 0.8035], ["Zr", 0.7783, 0.4041, 0.9079], ["Zr", 0.079, 0.3277, 0.5743], ["Sc", 0.0507, 0.2014, 0.8052], ["O", 0.0319, 0.593, 0.8719], ["O", 0.2593, 0.8351, 0.5091], ["Zr", 0.6291, 0.8893, 0.8659], ["Sc", 0.4784, 0.6526, 0.5483], ["O", 0.6308, 0.1675, 0.4801], ["O", 0.1871, 0.502, 0.8182], ["O", 0.4392, 0.8681, 0.6705], ["Zr", 0.6791, 0.6837, 0.7956], ["O", 0.7897, 0.1968, 0.633], ["Zr", 0.3859, 0.042, 0.9078], ["Sc", 0.5573, 0.1744, 0.7472], ["O", 0.1609, 0.5783, 0.6958], ["O", 0.5443, 0.5799, 0.7958], ["Sc", 0.9309, 0.1813, 0.8924]]}, "definitions": "The barrier for holes is the channel's valence edge less the insulator's, and that for electrons is the insulator's conduction edge less the channel's. By our own rule, the glass's valence edge passes over one filled level for every 20 anions, which in oxides usually puts it 0.2 to 0.7 eV under the highest, and with nitrogen can put it further. Its conduction edge passes over up to as many empty levels that are spread over fewer than ten atoms.", "run_times": ["r²SCAN and HSE06 on the channel's crystal in our DFT code (8 atoms): 118 s on 16 vCPUs (AMD EPYC).", "melt, quench and vibrations of the glass with PET-MAD, 6 runs (106 atoms): 1,448 to 1,593 s each on 4 vCPUs (AMD EPYC, Intel Xeon).", "r²SCAN relaxation of the glass in our DFT code, 6 runs (106 atoms): 140 to 406 s each on 16 vCPUs (AMD EPYC, Intel Xeon).", "levels of the glass in our DFT code, once with HSE06 and twice with dielectric-dependent PBE0, 6 runs (106 atoms): 230 to 471 s each on 16 vCPUs (AMD EPYC, Intel Xeon).", "melt and quench of the insulator on the channel with PET-MAD, 10 runs (251 atoms): 441 to 1,296 s each on 16 vCPUs (AMD EPYC, Intel Xeon).", "r²SCAN relaxation of the stack in our DFT code, 10 runs (251 atoms): 242 to 664 s each on 16 vCPUs (AMD EPYC, Intel Xeon)."]}